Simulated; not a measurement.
{"series": "AlN with 4 Ca on cation sites and 4 X on cation sites, in a cell of 48 formula units, stress-free", "what_changes": "the element X", "about": "These values are gathered from the members' own records, and the series may have further members that aren't given here. A pair of members is compared in the methods that have both. The methods disagree on it if two put it in opposite orders, each by more than any stated margin, and it's otherwise too close to tell if one is within that margin. Signs are counted likewise. A percentage is null where the mean size is within the margin. Agreement between methods doesn't show that they're right.", "quantities": [{"quantity": "the rock salt phase's energy over the wurtzite phase's, in meV per formula unit", "methods_and_checks": ["DFT, from structures that the learned potential PET-MAD proposed. Each semilocal functional has its own relaxations, and any other method is a single point on those of r²SCAN+rVV10. Rock salt's cations are always quasi-random. The nearest checks against measurements follow, for r²SCAN+rVV10. The dopant's share past which rock salt is lower than wurtzite, against where it first appears in films: 33% off on 4 values (mark 25%). This missed our marks. It's 49% against 35 to 40% in AlScN, 37% against 58% in ZnMgO, and 19% against 30% in AlCrN."], "members": [{"member": "Ti", "r²SCAN+rVV10": 254.6, "r²SCAN": 298.1, "PBEsol": 163.5, "LDA": 144.8, "HSE06": 257.1}, {"member": "Zr", "r²SCAN+rVV10": 282.6, "r²SCAN": 325.3, "PBEsol": 188.3, "LDA": 174.1, "HSE06": 281.3}, {"member": "Hf", "r²SCAN+rVV10": 272.4, "r²SCAN": 315.9, "PBEsol": 181.6, "LDA": 167.1, "HSE06": 274.0}, {"member": "Si", "r²SCAN+rVV10": 345.5, "r²SCAN": 388.0, "PBEsol": 242.5, "LDA": 227.7, "HSE06": 341.2}, {"member": "Ge", "r²SCAN+rVV10": 350.7, "r²SCAN": 394.2, "PBEsol": 255.5, "LDA": 241.9, "HSE06": 354.5}, {"member": "Sn", "r²SCAN+rVV10": 337.1, "r²SCAN": 380.5, "PBEsol": 250.2, "LDA": 237.9, "HSE06": 343.1}], "agreement": {"margin": 2.0, "all methods": {"on_each_member's_sign": {"agree": 6, "disagree": 0}, "on_each_pair's_order": {"agree": 14, "disagree": 1}}, "r²SCAN against r²SCAN+rVV10": {"on_each_member's_sign": {"agree": 6, "disagree": 0}, "on_each_pair's_order": {"agree": 15, "disagree": 0}, "mean_difference": 43.2, "mean_absolute_difference_as_percent_of_the_mean_size": 14.1, "mean_absolute_difference_in_changes_between_members_as_percent_of_their_mean_size": 1.0}, "PBEsol against r²SCAN+rVV10": {"on_each_member's_sign": {"agree": 6, "disagree": 0}, "on_each_pair's_order": {"agree": 14, "disagree": 1}, "mean_difference": -93.5, "mean_absolute_difference_as_percent_of_the_mean_size": 30.5, "mean_absolute_difference_in_changes_between_members_as_percent_of_their_mean_size": 12.8}, "LDA against r²SCAN+rVV10": {"on_each_member's_sign": {"agree": 6, "disagree": 0}, "on_each_pair's_order": {"agree": 14, "disagree": 1}, "mean_difference": -108.0, "mean_absolute_difference_as_percent_of_the_mean_size": 35.2, "mean_absolute_difference_in_changes_between_members_as_percent_of_their_mean_size": 14.2}, "HSE06 against r²SCAN+rVV10": {"on_each_member's_sign": {"agree": 6, "disagree": 0}, "on_each_pair's_order": {"agree": 14, "disagree": 0, "too_close_to_tell": 1}, "mean_difference": 1.38, "mean_absolute_difference_as_percent_of_the_mean_size": 1.1, "mean_absolute_difference_in_changes_between_members_as_percent_of_their_mean_size": 9.0}}}, {"quantity": "the wurtzite phase's gap, in eV", "methods_and_checks": ["DFT, from structures that the learned potential PET-MAD proposed. Each semilocal functional has its own relaxations, and any other method is a single point on those of r²SCAN+rVV10. The gap counts a defect's level. The nearest checks against measurements follow. The HSE06 gap, against AlScN, AlBN, AlYN and ZnMgO films: 12% off on 13 values (mark 10%); the changes are 39% off; 7 of 8 go the right way. This missed our marks."], "members": [{"member": "Ti", "r²SCAN+rVV10": 1.99, "r²SCAN": 1.99, "PBEsol": 1.73, "LDA": 1.71, "HSE06": 2.96}, {"member": "Zr", "r²SCAN+rVV10": 2.63, "r²SCAN": 2.64, "PBEsol": 2.26, "LDA": 2.24, "HSE06": 3.46}, {"member": "Hf", "r²SCAN+rVV10": 2.89, "r²SCAN": 2.91, "PBEsol": 2.48, "LDA": 2.46, "HSE06": 3.71}, {"member": "Si", "r²SCAN+rVV10": 3.6, "r²SCAN": 3.6, "PBEsol": 2.96, "LDA": 3.19, "HSE06": 4.39}, {"member": "Ge", "r²SCAN+rVV10": 2.97, "r²SCAN": 2.97, "PBEsol": 2.41, "LDA": 2.59, "HSE06": 3.86}, {"member": "Sn", "r²SCAN+rVV10": 2.46, "r²SCAN": 2.46, "PBEsol": 1.95, "LDA": 2.09, "HSE06": 3.32}], "agreement": {"margin": 0.03, "all methods": {"on_each_member's_sign": {"agree": 6, "disagree": 0}, "on_each_pair's_order": {"agree": 14, "disagree": 1}}, "r²SCAN against r²SCAN+rVV10": {"on_each_member's_sign": {"agree": 6, "disagree": 0}, "on_each_pair's_order": {"agree": 15, "disagree": 0}, "mean_difference": 0.005, "mean_absolute_difference_as_percent_of_the_mean_size": 0.2, "mean_absolute_difference_in_changes_between_members_as_percent_of_their_mean_size": 1.3}, "PBEsol against r²SCAN+rVV10": {"on_each_member's_sign": {"agree": 6, "disagree": 0}, "on_each_pair's_order": {"agree": 14, "disagree": 1}, "mean_difference": -0.458, "mean_absolute_difference_as_percent_of_the_mean_size": 16.6, "mean_absolute_difference_in_changes_between_members_as_percent_of_their_mean_size": 26.1}, "LDA against r²SCAN+rVV10": {"on_each_member's_sign": {"agree": 6, "disagree": 0}, "on_each_pair's_order": {"agree": 15, "disagree": 0}, "mean_difference": -0.377, "mean_absolute_difference_as_percent_of_the_mean_size": 13.7, "mean_absolute_difference_in_changes_between_members_as_percent_of_their_mean_size": 8.9}, "HSE06 against r²SCAN+rVV10": {"on_each_member's_sign": {"agree": 6, "disagree": 0}, "on_each_pair's_order": {"agree": 15, "disagree": 0}, "mean_difference": 0.86, "mean_absolute_difference_as_percent_of_the_mean_size": 31.2, "mean_absolute_difference_in_changes_between_members_as_percent_of_their_mean_size": 11.6}}}, {"quantity": "the barrier to uniform reversal by the layered hexagonal structure, in meV per formula unit", "methods_and_checks": ["DFT, from structures that the learned potential PET-MAD proposed. Each semilocal functional has its own relaxations, and any other method is a single point on those of r²SCAN+rVV10. A barrier is its top over the starting state, so it leaves out the larger climb from any lower structure on the way. Barriers have no measured values. The nearest checks against measurements follow, for r²SCAN+rVV10. The steepest slope of a uniform reversal's energy against its polarisation, in stress-free cells, against alloy films' coercive fields: 4.0 times as large on 9 values (mark 50%). This missed our marks. In clamped AlScN it's 6 times. Films switch by nuclei and moving walls. That slope's relative changes, against those of coercive fields: the changes are 39% off; 12 of 14 go the right way. This met our marks."], "members": [{"member": "Ti", "r²SCAN+rVV10": 183.9, "r²SCAN": 193.7, "PBEsol": 146.2, "LDA": 141.6, "HSE06": 183.2}, {"member": "Zr", "r²SCAN+rVV10": 195.0, "r²SCAN": 204.8, "PBEsol": 153.4, "LDA": 149.8, "HSE06": 191.1}, {"member": "Hf", "r²SCAN+rVV10": 191.1, "r²SCAN": 201.1, "PBEsol": 151.7, "LDA": 148.0, "HSE06": 189.0}, {"member": "Si", "r²SCAN+rVV10": 249.0, "r²SCAN": 258.5, "PBEsol": 206.5, "LDA": 204.1, "HSE06": 246.1}, {"member": "Ge", "r²SCAN+rVV10": 253.3, "r²SCAN": 263.3, "PBEsol": 212.3, "LDA": 210.4, "HSE06": 252.5}, {"member": "Sn", "r²SCAN+rVV10": 241.9, "r²SCAN": 251.9, "PBEsol": 203.8, "LDA": 201.5, "HSE06": 241.5}], "agreement": {"margin": 2.0, "all methods": {"on_each_member's_sign": {"agree": 6, "disagree": 0}, "on_each_pair's_order": {"agree": 14, "disagree": 0, "too_close_to_tell": 1}}, "r²SCAN against r²SCAN+rVV10": {"on_each_member's_sign": {"agree": 6, "disagree": 0}, "on_each_pair's_order": {"agree": 15, "disagree": 0}, "mean_difference": 9.85, "mean_absolute_difference_as_percent_of_the_mean_size": 4.5, "mean_absolute_difference_in_changes_between_members_as_percent_of_their_mean_size": 0.6}, "PBEsol against r²SCAN+rVV10": {"on_each_member's_sign": {"agree": 6, "disagree": 0}, "on_each_pair's_order": {"agree": 14, "disagree": 0, "too_close_to_tell": 1}, "mean_difference": -40.1, "mean_absolute_difference_as_percent_of_the_mean_size": 18.3, "mean_absolute_difference_in_changes_between_members_as_percent_of_their_mean_size": 6.4}, "LDA against r²SCAN+rVV10": {"on_each_member's_sign": {"agree": 6, "disagree": 0}, "on_each_pair's_order": {"agree": 14, "disagree": 0, "too_close_to_tell": 1}, "mean_difference": -43.1, "mean_absolute_difference_as_percent_of_the_mean_size": 19.7, "mean_absolute_difference_in_changes_between_members_as_percent_of_their_mean_size": 5.6}, "HSE06 against r²SCAN+rVV10": {"on_each_member's_sign": {"agree": 6, "disagree": 0}, "on_each_pair's_order": {"agree": 15, "disagree": 0}, "mean_difference": -1.8, "mean_absolute_difference_as_percent_of_the_mean_size": 0.8, "mean_absolute_difference_in_changes_between_members_as_percent_of_their_mean_size": 4.5}}}, {"quantity": "the barrier on the lowest free path found, in meV per formula unit", "methods_and_checks": ["DFT, from structures that the learned potential PET-MAD proposed. Each semilocal functional has its own relaxations, and any other method is a single point on those of r²SCAN+rVV10. A barrier is its top over the starting state, so it leaves out the larger climb from any lower structure on the way. On a free path the rows of atoms needn't reverse in step, so its barrier depends on the cell's size. The main method is r²SCAN+rVV10. The other methods have only the saddle that is highest in the main one. Barriers have no measured values. The nearest checks against measurements follow, for r²SCAN+rVV10. The steepest slope of a uniform reversal's energy against its polarisation, in stress-free cells, against alloy films' coercive fields: 4.0 times as large on 9 values (mark 50%). This missed our marks. In clamped AlScN it's 6 times. Films switch by nuclei and moving walls. That slope's relative changes, against those of coercive fields: the changes are 39% off; 12 of 14 go the right way. This met our marks."], "members": [{"member": "Ti", "r²SCAN+rVV10": 80.6, "r²SCAN": 76.4, "PBEsol": 79.2, "LDA": 82.9, "HSE06": 76.9}, {"member": "Zr", "r²SCAN+rVV10": 71.4, "r²SCAN": 68.6, "PBEsol": 68.3, "LDA": 70.9, "HSE06": 67.7}, {"member": "Hf", "r²SCAN+rVV10": 72.8, "r²SCAN": 69.9, "PBEsol": 69.7, "LDA": 72.4, "HSE06": 68.9}, {"member": "Si", "r²SCAN+rVV10": 79.9, "r²SCAN": 76.9, "PBEsol": 76.1, "LDA": 79.0, "HSE06": 76.4}, {"member": "Ge", "r²SCAN+rVV10": 79.3, "r²SCAN": 76.3, "PBEsol": 76.2, "LDA": 79.4, "HSE06": 76.1}, {"member": "Sn", "r²SCAN+rVV10": 77.9, "r²SCAN": 74.9, "PBEsol": 75.1, "LDA": 78.2, "HSE06": 74.0}], "agreement": {"margin": 2.0, "all methods": {"on_each_member's_sign": {"agree": 6, "disagree": 0}, "on_each_pair's_order": {"agree": 8, "disagree": 0, "too_close_to_tell": 7}}, "r²SCAN against r²SCAN+rVV10": {"on_each_member's_sign": {"agree": 6, "disagree": 0}, "on_each_pair's_order": {"agree": 8, "disagree": 0, "too_close_to_tell": 7}, "mean_difference": -3.15, "mean_absolute_difference_as_percent_of_the_mean_size": 4.1, "mean_absolute_difference_in_changes_between_members_as_percent_of_their_mean_size": 10.6}, "PBEsol against r²SCAN+rVV10": {"on_each_member's_sign": {"agree": 6, "disagree": 0}, "on_each_pair's_order": {"agree": 9, "disagree": 0, "too_close_to_tell": 6}, "mean_difference": -2.88, "mean_absolute_difference_as_percent_of_the_mean_size": 3.7, "mean_absolute_difference_in_changes_between_members_as_percent_of_their_mean_size": 18.8}, "LDA against r²SCAN+rVV10": {"on_each_member's_sign": {"agree": 6, "disagree": 0}, "on_each_pair's_order": {"agree": 9, "disagree": 0, "too_close_to_tell": 6}, "mean_difference": 0.15, "mean_absolute_difference_as_percent_of_the_mean_size": 1.0, "mean_absolute_difference_in_changes_between_members_as_percent_of_their_mean_size": 27.5}, "HSE06 against r²SCAN+rVV10": {"on_each_member's_sign": {"agree": 6, "disagree": 0}, "on_each_pair's_order": {"agree": 9, "disagree": 0, "too_close_to_tell": 6}, "mean_difference": -3.65, "mean_absolute_difference_as_percent_of_the_mean_size": 4.7, "mean_absolute_difference_in_changes_between_members_as_percent_of_their_mean_size": 6.8}}}, {"quantity": "the polarisation that reverses by the layered hexagonal structure, in μC/cm²", "methods_and_checks": ["DFT, from structures that the learned potential PET-MAD proposed. Each semilocal functional has its own relaxations, and any other method is a single point on those of r²SCAN+rVV10. The nearest checks against measurements follow, for r²SCAN+rVV10. The polarisation, against the remanent one of AlScN, AlBN, AlYN, AlGdN, GaScN and ZnMgO films: 7% off on 15 values (mark 10%); the changes are 37% off; 6 of 6 go the right way. This met our marks."], "members": [{"member": "Ti", "r²SCAN+rVV10": 126.8, "r²SCAN": 126.7, "PBEsol": 125.7, "LDA": 127.4}, {"member": "Zr", "r²SCAN+rVV10": 121.8, "r²SCAN": 121.7, "PBEsol": 120.7, "LDA": 122.0}, {"member": "Hf", "r²SCAN+rVV10": 122.4, "r²SCAN": 122.3, "PBEsol": 121.3, "LDA": 122.9}, {"member": "Si", "r²SCAN+rVV10": 132.8, "r²SCAN": 132.6, "PBEsol": 131.7, "LDA": 133.8}, {"member": "Ge", "r²SCAN+rVV10": 131.7, "r²SCAN": 131.4, "PBEsol": 130.7, "LDA": 132.8}, {"member": "Sn", "r²SCAN+rVV10": 127.1, "r²SCAN": 126.8, "PBEsol": 126.3, "LDA": 128.2}], "agreement": {"margin": 0.3, "all methods": {"on_each_member's_sign": {"agree": 6, "disagree": 0}, "on_each_pair's_order": {"agree": 14, "disagree": 0, "too_close_to_tell": 1}}, "r²SCAN against r²SCAN+rVV10": {"on_each_member's_sign": {"agree": 6, "disagree": 0}, "on_each_pair's_order": {"agree": 14, "disagree": 0, "too_close_to_tell": 1}, "mean_difference": -0.183, "mean_absolute_difference_as_percent_of_the_mean_size": 0.1, "mean_absolute_difference_in_changes_between_members_as_percent_of_their_mean_size": 2.0}, "PBEsol against r²SCAN+rVV10": {"on_each_member's_sign": {"agree": 6, "disagree": 0}, "on_each_pair's_order": {"agree": 14, "disagree": 0, "too_close_to_tell": 1}, "mean_difference": -1.03, "mean_absolute_difference_as_percent_of_the_mean_size": 0.8, "mean_absolute_difference_in_changes_between_members_as_percent_of_their_mean_size": 2.2}, "LDA against r²SCAN+rVV10": {"on_each_member's_sign": {"agree": 6, "disagree": 0}, "on_each_pair's_order": {"agree": 14, "disagree": 0, "too_close_to_tell": 1}, "mean_difference": 0.75, "mean_absolute_difference_as_percent_of_the_mean_size": 0.6, "mean_absolute_difference_in_changes_between_members_as_percent_of_their_mean_size": 8.1}}}]}